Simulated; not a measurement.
{"property": "capture of carriers at a defect's level", "host": "β-Si₃N₄", "formula": "Si3N4", "space_group": "P6_3/m", "defect": "Ir on a site of Si", "symbol": "Ir_Si", "level": "(-4/-5)", "series": ["Capture at the levels of Ir_Si in β-Si₃N₄", "Capture at the (-4/-5) level of Ir_Si in β-Si₃N₄, alone and with a neighbouring defect", "Capture at the (-4/-5) level of defects on a site of Si in β-Si₃N₄", "Capture at the (-4/-5) level of Ir on a cation's site, in several hosts"], "method": "Every value is calculated by DFT, and not measured, in our plane-wave PAW DFT code. Each is under its method's name: the screened hybrid HSE06; DD-r²SCAN, which is r²SCAN with a share of 1/ε∞ = 0.248 of unscreened exact exchange; the middle-range hybrid HISS; or plain r²SCAN, whose gap is too narrow. The cell has 168 sites, on r²SCAN's lattice, with one mean-value k-point and smooth cutoffs centred on 480 eV (HSE06 and HISS) and 570 eV (DD-r²SCAN and r²SCAN). Each charge's start came from a search of many sites, shapes and spins in r²SCAN and HSE06. HSE06 relaxed those starts. To find two states that a downhill path joins, one charge's structure is then given the other charge and relaxed. Each method relaxed both states at those spins, and followed each along the line through the minima, with closed shells kept unpolarised. Lower electronic states were searched for at both minima's structures, and not at the other points. The points take a looser SCF tolerance than the default, which moved a test's energy by under 0.2 meV. Where the carrier leaves its orbital on the defect, the difference of the two curves is extended as a straight line. Levels have Kumagai and Oba's correction (Phys. Rev. B 89, 195205), and count from that method's own band edges. The ions beyond the cell are added, as a second vibration that a point charge displaces, to the relaxation energies, Huang–Rhys factors, light, barriers and cross-sections. Cross-sections follow Alkauskas, Yan and Van de Walle (Phys. Rev. B 90, 075202), on each method's anharmonic curves. All take HSE06's electron–phonon coupling with the bands within 26 meV of the edge, uncorrected for the cell's charge, and a point charge's Sommerfeld factor at HSE06's harmonic mean mass. That analysis is by our own code. There is no spin–orbit coupling, dispersion term, vibrational entropy or narrowing of the gap by vibrations.", "lab_check": {"result": "This kind missed most of the marks that were set before it was compared with measurements. Only its levels passed. The figures are HSE06's, mostly for Si, Ge and GaN, and no gate oxide or silicon nitride was checked.", "levels": "Passed in HSE06 and DD-r²SCAN, and missed in the other two. 55 of 57 were found, and missed by 0.13 eV on average (10% of the gap), and by up to 0.67. DD-r²SCAN's missed by 0.13, HISS's by 0.18 and r²SCAN's by 0.28. Differences within a host missed by 0.14 eV, which is 90% of their mean size, though those over 0.2 eV had the right sign in 93% of pairs. The only three in oxides (Ga₂O₃ and ZnO) were all about 0.4 eV too shallow (34 to 71% of their depth). HSE06's gaps of GaN and AlN are 8% too narrow, and the other hybrids' 5 to 16% too wide. Oxides' gaps may be further off.", "relaxation_energies": "Missed. 20 were too large by 0.17 eV on average (53% of the measured mean), as an offset and not a factor, and the other hybrids' were larger still. In GaN about 0.07 eV of that comes from how the measured ones are defined. Changes within a host were good to 28%, and those over 0.1 eV had the right sign in 96% of pairs. Ten phonon energies were 37% too low, largely as they leave out the ions beyond the cell.", "light": "Missed. All 16 energies were too low, by 0.45 eV on average (17%; DD-r²SCAN's missed by 12% and HISS's by 11%) and by up to 1.3 in ZnO, though changes over 0.2 eV within a host all had the right sign. Ten widths in GaN were within 11% on average, but their order was unreliable.", "cross_sections": "Missed badly. 30 of 44 got a value. The 16 that release under three times their relaxation energy were off by a median factor of 10, and by up to 10⁵. The other 14 were off by a median factor of about 6,000, and by up to 10¹⁰ or more, nearly all too low, as were all 7 at attractive centres.", "barriers": "Missed. The cross-sections' own had a value for only 11, which missed by 0.02 eV on average, or as much as their size. Of the 16 classical barriers on the curves, 8 were under 0.1 eV, and the rest were 0.12 to 2.3 eV. So a high barrier or a small cross-section here doesn't show that the real capture is slow."}, "known_error": "A random sample, of 69 levels of 25 defects, was repeated in HSE06 in a cell about twice as large, at one k-point. In gaps over 2 eV the levels moved by 0.3% of the gap on average, the relaxation energies by 1.5% of their mean and the barriers by 5% of theirs. In narrower gaps those were 1.3%, 7% and 27%, the last mostly in a few cases. Cross-sections typically moved under twofold, but at worst by over 10⁵ (in Ge). By the later, fuller set of those repeats, about one in nine distances between the minima, and one in seven Huang–Rhys factors, moved by 10% or more. Searching 26 crossings in all coordinates changed their barriers by about 20% of their mean, and lowered 5 by over 0.1 eV. In a small cell, VASP's HSE06 repeated 172 sums of the two relaxation energies to 0.3% of their mean in the wider gaps, and to 0.5% in the narrower. In one more it ended in another electronic state, and was 55% higher. A barrier that rests on an extended curve is rough. Searching 47 defects again, with three times the random moves, found a state that was over 0.1 eV lower at 5 of their 154 stable charges (3%), all in oxides.", "definitions": "Q is the mass-weighted distance along the straight line from the higher charge's minimum (x = 0) to the lower's (x = 1). A charge's relaxation energy is its energy at the other's structure above its own minimum. Its phonon energy is from the cell's curvature along Q about that minimum, and its Huang–Rhys factor counts the phonons in its relaxation. A barrier on the curves is the least classical energy at which the two states meet, with the carrier at its band's edge. Tunnelling or a crossing off the line can make a real activation energy far lower, and a repulsive centre's field adds to it. Marcus's is (released − λ)²/4λ, for the mean relaxation energy λ, where the two are within twofold. A capture is inverted if it releases more than the final charge's relaxation energy. Light's energies are vertical ones, between the level and that band's edge. They're given where they lie in the gap and both charges keep the carrier on the defect, and don't show that it glows. A width is at half height, for a Gaussian. It takes one vibration along the line for all those in the cell, and so is narrower than they would give wherever soft and stiff ones both take part. A cross-section is for direct capture by many phonons alone, into one final structure, and is the coefficient over √(3kT/m), with the density-of-states mass. It leaves out capture through excited or hydrogen-like states, other vibrations, Auger capture and light, so a real one can be far larger. The carrier is taken to be in its band, though many oxides trap holes by themselves. A host's atom between the sites, with an empty site beside it, has sometimes just swung aside by about 1 Å, with its bonds whole. A small v is a vacancy.", "notes_with_values_in_HSE06_unless_they_name_another_method": ["Some of these results are doubtful; see the notes after them."], "band_gap_eV": {"HSE06": 5.77, "DD-r²SCAN": 6.95, "HISS": 6.62, "r²SCAN": 4.99}, "level_above_valence_band_eV": {"HSE06": 5.48, "DD-r²SCAN": 6.11, "HISS": 6.16, "r²SCAN": 4.8}, "distance_between_the_minima_u½Å": {"HSE06": 1.87, "DD-r²SCAN": 2.01, "HISS": 1.92, "r²SCAN": 2.13}, "longest_move_of_an_atom_Å": {"HSE06": 0.13, "DD-r²SCAN": 0.13, "HISS": 0.12, "r²SCAN": 0.13}, "part_of_each_relaxation_energy_from_ions_beyond_the_cell_eV": 0.21, "states": [{"charge": -4, "net_spin_μB": 1, "structure_in_HSE06": "One N lies between the sites, with 3 Si at 1.76 to 1.84 Å and 1 Ir at 2.08 Å. One Ir lies 0.71 Å from a 4-fold site of Si, with 4 N at 2.03 to 2.29 Å and 2 Si at 2.26 to 2.41 Å. A 3-fold site of N is empty, 1.14 Å from the N and 1.11 Å from the Ir. Those two atoms are 2.08 Å apart.", "relaxation_energy_eV": {"HSE06": 0.76, "DD-r²SCAN": 0.8, "HISS": 0.81, "r²SCAN": 0.74}, "phonon_energy_meV": {"HSE06": 37, "DD-r²SCAN": 35, "HISS": 37, "r²SCAN": 33}, "Huang_Rhys_factor": {"HSE06": 17.0, "DD-r²SCAN": 18.0, "HISS": 18.0, "r²SCAN": 18.0}}, {"charge": -5, "net_spin_μB": 0, "structure_in_HSE06": "One N lies between the sites, with 3 Si at 1.78 to 1.81 Å, 1 Ir at 2.06 Å and 1 N at 2.32 Å. One Ir lies 0.81 Å from a 4-fold site of Si, with 4 N at 2.06 to 2.45 Å and 2 Si at 2.22 to 2.26 Å. A 3-fold site of N is empty, 1.16 Å from the N and 1.04 Å from the Ir. Those two atoms are 2.06 Å apart.", "relaxation_energy_eV": {"HSE06": 0.79, "DD-r²SCAN": 0.84, "HISS": 0.87, "r²SCAN": 0.75}, "phonon_energy_meV": {"HSE06": 38, "DD-r²SCAN": 37, "HISS": 40, "r²SCAN": 32}, "Huang_Rhys_factor": {"HSE06": 17.0, "DD-r²SCAN": 19.0, "HISS": 18.0, "r²SCAN": 18.0}}], "electron_capture": {"reaction": "Ir_Si(-4) + e⁻ → Ir_Si(-5)", "centre": "repulsive", "energy_released_eV": {"HSE06": 0.29, "DD-r²SCAN": 0.84, "HISS": 0.47, "r²SCAN": 0.19}, "barrier_on_the_curves_eV": {"HSE06": 0.08, "DD-r²SCAN": 0.0, "HISS": 0.05}, "Marcus's_barrier_eV": {"HSE06": 0.08, "DD-r²SCAN": 0.0, "HISS": 0.04, "r²SCAN": 0.1}, "absorbed_light_that_frees_the_carrier_eV": {"HSE06": 1.05, "DD-r²SCAN": 1.64, "HISS": 1.28, "r²SCAN": 0.93}, "doubts_on_the_cross_section": "A point charge overstates the repulsion of so heavy or weakly screened a carrier.", "direct_multiphonon_cross_section_at_300_K_cm²": {"HSE06": "under 1e-24", "DD-r²SCAN": 1.2e-24, "HISS": "under 1e-24", "r²SCAN": "under 1e-24"}, "in_HSE06": {"coupling_eV_per_u½Å": 0.0091, "coupling_taken_at": "Ir_Si(-5)", "Sommerfeld_factor_at_300_K": 1.8e-09}}, "hole_capture": {"reaction": "Ir_Si(-5) + h⁺ → Ir_Si(-4)", "centre": "attractive", "energy_released_eV": {"HSE06": 5.48, "DD-r²SCAN": 6.11, "HISS": 6.16, "r²SCAN": 4.8}, "barrier_rests_on_an_extended_curve_in": "HSE06 and r²SCAN", "barrier_on_the_curves_eV": {"HSE06": "over 2.5", "DD-r²SCAN": "over 2.5", "HISS": "over 2.5", "r²SCAN": "over 2.5"}, "Marcus's_barrier_eV": {"HSE06": "over 2.5", "DD-r²SCAN": "over 2.5", "HISS": "over 2.5", "r²SCAN": "over 2.5"}, "emitted_light_eV": {"HSE06": 4.72, "DD-r²SCAN": 5.31, "HISS": 5.35, "r²SCAN": 4.05}, "its_width_at_0_K_eV": {"HSE06": 0.51, "DD-r²SCAN": 0.51, "HISS": 0.52, "r²SCAN": 0.49}, "doubts_on_the_cross_section": "In HSE06 the capture releases over three times its relaxation energy, where one vibration gives far too little, and other routes usually take over. An attractive centre often captures much faster through its hydrogen-like states.", "direct_multiphonon_cross_section_at_300_K_cm²": {"HSE06": "under 1e-24", "DD-r²SCAN": "under 1e-24", "HISS": "under 1e-24", "r²SCAN": "under 1e-24"}, "in_HSE06": {"coupling_eV_per_u½Å": 0.016, "coupling_taken_at": "Ir_Si(-4)", "Sommerfeld_factor_at_300_K": 100.0}}, "agreement_between_methods": {"the_level_lies": {"in the gap's upper half": "HSE06, DD-r²SCAN, HISS and r²SCAN"}, "the_lower_barrier_on_the_curves_is": {"the electron's": "HSE06, DD-r²SCAN, HISS and r²SCAN"}, "the_electron's_capture_is": {"not inverted": "HSE06, DD-r²SCAN, HISS and r²SCAN"}, "the_hole's_capture_is": {"inverted": "HSE06, DD-r²SCAN, HISS and r²SCAN"}, "range_of_λ_among_the_hybrids_as_percent_of_its_mean": 8}, "atoms_in_HSE06": {"orbital_that_takes_the_carrier": "By Löwdin's projections at x = 0.5 and one k-point, which can make like atoms differ, it has 67% on Ir1 (mostly d), 11% on N3 (mostly p) and 6% on Si2 (mostly p), and 1% on the half of the atoms that is furthest from the defect.", "bonds_and_near_distances_that_change_most_Å_from_-4_to_-5": ["N3–Ir1 2.246 → 2.445", "Si2–Ir1 2.405 → 2.262", "Si2–N4 1.770 → 1.825", "N1–Si2 1.756 → 1.808", "N6–Si3 1.964 → 2.014", "N1–Si3 1.839 → 1.796"], "columns": "atom | place at x = 0, in Å from the defect's middle | move to x = 1, in Å | moments at x = 0 and 1, in μB | Bader charges likewise", "nearest_atoms": ["Ir1 | -0.49 -0.52 0.77 | -0.04 0.07 -0.06 | 0.67 0.00 | -0.31 -0.81", "N1 | 0.73 0.45 -0.62 | 0.01 -0.02 -0.03 | 0.00 0.00 | -2.14 -2.12", "Si1 | -0.17 -0.89 -1.44 | -0.01 0.00 0.00 | 0.00 0.00 | 3.03 3.02", "Si2 | -0.34 1.73 -0.07 | -0.08 -0.05 0.02 | 0.05 0.00 | 3.02 2.95", "Si3 | 2.30 1.31 -0.21 | -0.04 -0.02 0.00 | 0.00 0.00 | 3.17 3.17", "N2 | -1.71 -2.04 1.34 | 0.03 -0.01 0.01 | 0.04 0.00 | -2.18 -2.23", "N3 | 1.21 -1.91 1.24 | 0.05 -0.08 0.09 | 0.09 0.00 | -2.17 -2.26", "N4 | 1.18 2.65 -0.03 | -0.04 -0.02 0.01 | 0.00 0.00 | -2.38 -2.37", "N5 | -1.22 2.41 1.36 | 0.01 0.10 0.04 | 0.03 0.00 | -2.38 -2.39", "N6 | 3.89 2.46 -0.16 | 0.00 0.00 0.00 | 0.00 0.00 | -2.35 -2.35"]}, "curves_in_HSE06": {"columns": "x | Q in u½Å | the cell's energy in eV above its own minimum, of Ir_Si(-4) | of Ir_Si(-5). Brackets mark a point that the curve leaves out, as one charge's electrons are changing their state there or before it, and a dash one that wasn't obtained.", "points": ["-2.03 | -3.79 | 2.619 | (4.939)", "-1.52 | -2.84 | 1.416 | 3.489", "-1.02 | -1.90 | 0.611 | 2.279", "-0.50 | -0.94 | 0.144 | 1.289", "0.00 | 0.00 | 0.000 | 0.584", "0.25 | 0.47 | 0.035 | 0.332", "0.50 | 0.93 | 0.139 | 0.149", "0.75 | 1.40 | 0.312 | 0.038", "1.00 | 1.87 | 0.554 | 0.000", "1.48 | 2.77 | 1.220 | 0.145", "1.98 | 3.70 | 2.180 | 0.609", "2.47 | 4.62 | 3.428 | 1.411", "2.98 | 5.56 | (5.023) | 2.614"]}, "host_crystal": {"primitive_cell_Å": ["0.0000 0.0000 -2.9061", "3.8027 -6.5865 0.0000", "-7.6055 0.0000 0.0000"], "supercell_matrix": [[0, 2, 1], [0, 1, -1], [-4, -1, 0]], "nearest_image_Å": 13.2, "means_over_directions_in_r²SCAN": {"optical_permittivity": 4.02, "static_permittivity": 7.75, "mean_longitudinal_optical_phonon_meV": 130}, "masses_of_one_band_and_valley_in_HSE06": {"electron": {"density_of_states": 0.71, "harmonic_mean": 0.47}, "hole": {"density_of_states": 1.0, "harmonic_mean": 0.96}}}, "notes_on_the_results": {"notes_with_values_in_HSE06_unless_they_name_another_method": ["In HSE06, DD-r²SCAN, HISS and r²SCAN the charge correction of Ir_Si(-4) is large or fits poorly, so the level is less sure.", "In HSE06, DD-r²SCAN, HISS and r²SCAN the charge correction of Ir_Si(-5) is large or fits poorly, so the level is less sure."]}, "run_times": ["HSE06 relaxation and search for lower electronic states in our DFT code, 3 runs (168 atoms): 20 to 28 s each on one H200.", "HSE06 in our DFT code: both charges' relaxations, the points of both curves, and the searches for lower electronic states (168 atoms): 148 s on one H200.", "HSE06 relaxation of the perfect supercell, and band edges in the primitive cell, in our DFT code (168 atoms): 27 s on one H200.", "HSE06 electron–phonon couplings with the band edges in our DFT code (168 atoms): 86 s on one H200.", "DD-r²SCAN in our DFT code: both charges' relaxations, the points of both curves, and the searches for lower electronic states (168 atoms): 174 s on one H200.", "DD-r²SCAN relaxation of the perfect supercell, and band edges in the primitive cell, in our DFT code (168 atoms): 15 s on one H200.", "HISS in our DFT code: both charges' relaxations, the points of both curves, and the searches for lower electronic states (168 atoms): 252 s on one H200.", "HISS relaxation of the perfect supercell, and band edges in the primitive cell, in our DFT code (168 atoms): 37 s on one H200.", "r²SCAN in our DFT code: both charges' relaxations, the points of both curves, and the searches for lower electronic states (168 atoms): 506 s on 32 vCPUs (AMD EPYC).", "r²SCAN relaxation of the perfect supercell, and band edges in the primitive cell, in our DFT code (168 atoms): 10 s on 32 vCPUs (AMD EPYC)."]}